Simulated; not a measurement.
{"formula": "MnWO4", "space_group": "P2_1/c", "property": "altermagnetism and spin splitting", "method": {"name": "r²SCAN+U (U = 1.7 eV on Mn and 3 eV on W)", "program": "dft", "known_error": "Its classing of a given order agreed with a second analysis for all 137 antiferromagnets in our tests, so it is as sure as the calculated order and structure."}, "notes": ["These values belong to the calculated collinear order, which may well not be the real one, and another order would have others.", "In the calculated order, spins are opposed in all of the Mn–Mn pairs at 3.66 Å and in none at 4.76 Å. The real crystal's pattern can be another.", "The values leave out spin–orbit coupling.", "The remaining notes are on the crystal's structure and ground state.", "In our tests on oxides of divalent Mn or Ni, the gap in r²SCAN with a U was mostly too narrow, by up to 1.8 eV.", "r²SCAN+U can choose the wrong magnetic order, or give one to a crystal that really has none."], "caution": "The crystal's structure or ground state is in some doubt; see the notes after the results.", "structure": {"cell": {"a": 5.669, "b": 4.76, "c": 5.571, "beta": 111.44}, "sites": [["Mn", "2a", 0, 0, 0], ["W", "2d", 0.5, 0, 0.5], ["O", "4e", 0.1851, 0.1755, 0.3834], ["O", "4e", 0.3751, 0.7234, 0.6866]], "relaxed_in": "r²SCAN+U (U = 1.7 eV on Mn and 3 eV on W)", "starting_structure": "a calculated one from the Alexandria database"}, "values": {"is_altermagnet": false, "largest_spin_moment_within_a_sphere_μB": 4.15, "best_other_order_less_best_altermagnet_meV_per_magnetic_atom": -5.6}, "measured": ["Measured on MnWO4 (P2/c): ordered moment 4.6 μB (for Mn, at a low temperature, by neutron powder diffraction, on a polycrystal).", "Measured on MnWO4 (P2/c): ordered moment 4.42 μB (for Mn)."], "ground_state": {"method": "r²SCAN+U", "program": "dft", "energy_above_hull_meV_per_atom": 95, "magnetic_order": "antiferromagnetic", "kind_of_order_is_decided_in_this_method": false}, "notes_on_the_results": {"notes": ["It isn't an altermagnet, since a translation takes one spin's atoms to the other's, which makes the two spins' bands the same at every k-point. Of the orders that were searched, the best altermagnet lies 5.6 meV per Mn higher. That compares the best order of each sort on the structure and k-points of the search's rougher runs, and so leaves out what each gains by relaxing.", "The remaining notes are on the crystal's structure and ground state.", "The crystal lies 95 meV per atom above another structure of this formula, a measured one (COD 9013908) in space group P2/c.", "The magnetic order is undecided, since the lowest states are too close to rank with confidence.", "The gap depends on the order: in r²SCAN+U and on the same k-points, another state, with a net moment of 5.0 μB per formula unit, has no gap."]}}